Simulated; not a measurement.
{"material": "amorphous SiO₂/largely crystalline HfO₂ with an oxide layer of 50% Lu and 50% Mg", "family": "dipole layers between amorphous silica and largely crystalline hafnia", "design": {"dopant": "Mg", "codopant": "Lu", "share": 50}, "added_cations_1e14_per_cm2": {"Lu": 3.63, "Mg": 3.63}, "method": "Learned potentials made this structure. NEP89 quenched the two films, and PET-MAD relaxed them, and then, with every mass set to 25 u, melted the middle of the stack at 5000 K, held it at 3200 K for 4.5 ps, cooled it to 1400 K in 9 ps and then to 100 K, and relaxed it. r²SCAN at 500 eV (PAW, Γ point, dipole correction) then relaxed it for up to 12 steps, towards 0.12 eV/Å. Atoms tagged 0 stayed where the potentials put them, and those tagged 2 moved as one body. The undoped stacks' and crystalline oxides' values were calculated beforehand in the DFT code, with the same PAW files. A threshold shift is the vacuum step of a blank, which is the same stack with a layer of HfO₂, less this stack's.", "check_against_measurements": "This method missed its check: for six elements, differences between mean shifts were 0.32 V off, where 0.25 was allowed and predicting no change gives 0.44. That supports a large change's direction, and not its size. The other quantities are unchecked. No measured shift was compared for Lu.", "limits": "There is no silicon channel, gate metal or fixed charge, and the layer was put at the interface by hand. The potentials have no explicit long-range electrostatics. PET-MAD's energies favour large dipoles more than r²SCAN's do, so it probably exaggerates differences between layers. The slab's free faces can set its gap. The melt's height is fixed by an assumed volume for each oxide, which the added thickness mostly repeats.", "note": "This is one small glass. Its step scatters from glass to glass by 0.6 to 1.2 V, depending on the layer, so only the mean of many is a prediction. A state's shares are as the DFT code divides it among the atoms, and another division would give other shares.", "zero_of_the_shifts": "The blank only adds HfO₂ to HfO₂, which should shift nothing, yet its vacuum step lies 0.26 ± 0.05 V from that of the stack with no layer, for an unknown cause. So the zero of these shifts is unsure by about that much, and those from the blank were mostly more negative than the measured ones.", "threshold_shift_of_all_cells_V": {"mean": -0.289, "standard_error": 0.077, "cells": 128, "mean_from_the_stack_with_no_layer": -0.025}, "r2SCAN": {"vacuum_step_hafnia_less_silica_eV": -1.755, "slab_gap_eV": 3.225, "highest_filled_state_shares": {"O": 0.9, "Si": 0.02, "Hf": 0.01, "Mg": 0.0, "Lu": 0.07}, "lowest_empty_state_shares": {"O": 0.44, "Si": 0.0, "Hf": 0.56, "Mg": 0.0, "Lu": 0.0}, "threshold_shift_V": 0.08, "largest_force_left_eV_per_angstrom": 0.088, "dopants": {"Lu": {"effective_coordination_number": 5.03, "oxygen_bond_angstrom": 2.201, "share_of_its_oxygens_on_Si": 0.67, "share_of_its_oxygens_on_Hf": 0.39}, "Mg": {"effective_coordination_number": 4.05, "oxygen_bond_angstrom": 1.998, "share_of_its_oxygens_on_Si": 0.57, "share_of_its_oxygens_on_Hf": 0.57}}, "Si_O_Si_bridges": 38, "oxygens_on_one_Si": 20, "O_O_bonds": 0}, "structure_from_the_learned_potentials": {"cell_angstrom": [10.5, 10.5, 29.0], "elements": "O O O Si O O O Si Si Si O O O O Si O O O O O O O O O O Si Si O O O Si Si O Si O O Si O O O Si Si Si O Si O O Si O O O O O O O O Si O Si O O Si Si O Si O Si Si O Si O O O Hf O O Hf O O Hf O O O Hf O O Hf Hf Hf O O Hf Hf O O O Hf Hf O O O O O O O Hf O Hf Hf Hf O O O O O O O Hf O O Hf O O Hf O Hf O O O Hf Hf O Hf O O O O O O O O Hf Hf O Mg O O O O Lu O Lu O Mg O Mg Lu O O Lu Mg O", "tags": "100111011010110110000010100110101110001000001010011100100010110000110111221221111112122221112211212222122111121212221111221121111111212112222121111111111111111111", "positions_angstrom": [[8.502, 1.529, 10.488], [8.244, 7.063, 5.359], [1.873, 1.411, 7.178], [3.531, 5.548, 11.15], [3.225, 5.847, 12.698], [2.371, 6.293, 10.347], [1.326, 9.439, 7.447], [7.84, 5.701, 13.482], [9.681, 2.517, 9.849], [7.905, 9.722, 8.654], [6.056, 1.175, 11.725], [9.821, 8.393, 6.637], [1.102, 9.754, 12.174], [3.476, 2.379, 14.175], [4.308, 3.884, 6.567], [0.731, 1.751, 13.629], [5.854, 3.698, 10.24], [9.495, 9.501, 8.984], [7.973, 9.884, 5.444], [5.726, 4.216, 5.844], [7.394, 2.097, 5.711], [3.8, 10.243, 7.672], [8.915, 6.943, 13.746], [7.485, 3.846, 7.76], [7.278, 5.832, 9.443], [7.238, 3.66, 6.148], [0.405, 1.994, 6.927], [0.314, 2.32, 10.976], [7.359, 5.382, 11.954], [1.698, 5.361, 7.914], [4.899, 6.681, 17.784], [2.68, 9.256, 8.295], [3.374, 3.948, 10.734], [2.513, 10.137, 11.432], [10.366, 8.631, 15.457], [7.784, 0.582, 7.773], [1.443, 4.853, 6.383], [3.001, 4.612, 5.873], [5.027, 6.055, 10.856], [8.394, 4.509, 5.369], [8.338, 4.94, 8.618], [3.43, 1.327, 7.568], [1.965, 6.646, 8.853], [0.536, 7.417, 8.91], [10.168, 7.155, 14.769], [4.382, 4.26, 8.171], [9.211, 4.085, 9.693], [0.031, 8.687, 8.04], [7.431, 8.528, 7.616], [2.483, 9.648, 9.87], [1.104, 4.33, 13.355], [5.52, 6.323, 19.273], [0.649, 3.451, 6.291], [0.347, 5.81, 5.58], [8.195, 10.114, 12.216], [4.195, 2.248, 6.48], [9.213, 5.822, 5.895], [9.158, 5.789, 7.522], [6.41, 5.208, 10.66], [9.852, 1.128, 6.047], [5.346, 5.696, 16.627], [2.657, 1.764, 15.422], [8.248, 0.815, 6.22], [3.086, 7.684, 8.234], [8.273, 8.459, 6.2], [10.147, 2.132, 8.323], [2.005, 5.584, 13.766], [4.395, 3.349, 9.543], [3.798, 1.894, 9.04], [7.343, 0.439, 11.156], [2.885, 5.532, 15.094], [2.955, 1.177, 11.643], [9.21, 1.009, 21.365], [5.286, 9.846, 22.066], [10.289, 5.971, 15.886], [4.013, 2.703, 23.264], [5.486, 6.166, 21.753], [6.407, 3.023, 16.36], [9.558, 7.911, 20.995], [2.434, 4.094, 19.613], [6.59, 9.434, 20.031], [1.457, 2.822, 15.969], [9.214, 10.051, 19.33], [2.906, 7.729, 23.01], [0.793, 0.676, 17.664], [1.118, 4.379, 21.571], [5.38, 2.633, 21.723], [7.84, 0.966, 22.902], [0.448, 6.376, 21.553], [8.589, 4.409, 14.093], [5.999, 0.776, 17.89], [7.481, 0.765, 19.229], [2.666, 4.382, 22.873], [3.467, 9.684, 23.459], [8.933, 3.685, 21.144], [7.335, 6.672, 20.756], [0.048, 2.577, 21.83], [9.936, 9.483, 17.464], [6.085, 8.115, 22.555], [6.934, 5.954, 23.251], [3.872, 4.286, 21.228], [6.4, 4.352, 21.346], [3.608, 2.288, 19.42], [8.8, 9.488, 22.864], [1.212, 8.324, 22.101], [9.977, 6.19, 17.94], [0.889, 4.47, 18.016], [2.405, 0.722, 18.986], [7.894, 4.274, 19.532], [8.061, 7.588, 22.425], [6.33, 2.811, 19.464], [9.209, 2.636, 23.383], [3.595, 9.407, 12.454], [1.535, 2.712, 23.436], [1.636, 6.138, 23.314], [1.19, 0.72, 21.895], [3.458, 9.657, 18.396], [7.1, 7.821, 19.077], [1.064, 2.468, 19.728], [1.988, 6.195, 20.091], [10.297, 9.816, 21.302], [3.94, 7.756, 21.352], [8.424, 0.226, 16.975], [7.48, 1.426, 15.644], [6.224, 0.023, 23.641], [5.016, 2.684, 17.852], [8.1, 5.204, 17.767], [8.768, 2.499, 18.862], [3.325, 6.993, 17.802], [2.414, 8.011, 19.258], [10.118, 3.124, 14.494], [3.561, 1.592, 16.864], [7.972, 4.28, 22.749], [3.612, 4.26, 18.004], [6.503, 0.905, 21.337], [9.682, 5.581, 19.792], [3.998, 8.297, 15.106], [6.734, 2.719, 23.232], [9.364, 6.012, 22.761], [3.89, 0.907, 21.388], [4.091, 5.994, 23.272], [0.006, 2.571, 17.798], [2.765, 1.103, 23.034], [5.869, 0.436, 14.99], [1.886, 2.683, 12.268], [9.273, 2.839, 16.295], [8.681, 1.671, 14.076], [1.435, 9.727, 19.919], [1.08, 6.975, 13.839], [4.616, 9.828, 16.481], [6.533, 5.933, 14.385], [9.976, 0.658, 12.319], [0.726, 7.86, 18.148], [2.297, 4.653, 16.626], [8.68, 7.844, 17.808], [4.697, 6.472, 14.891], [4.627, 0.794, 13.132], [5.74, 8.12, 17.566], [2.571, 0.145, 15.194], [2.249, 8.908, 14.089], [7.046, 4.873, 16.051], [6.966, 9.91, 9.92]]}, "structure_after_r2SCAN": {"cell_angstrom": [10.5, 10.5, 29.0], "elements": "O O O Si O O O Si Si Si O O O O Si O O O O O O O O O O Si Si O O O Si Si O Si O O Si O O O Si Si Si O Si O O Si O O O O O O O O Si O Si O O Si Si O Si O Si Si O Si O O O Hf O O Hf O O Hf O O O Hf O O Hf Hf Hf O O Hf Hf O O O Hf Hf O O O O O O O Hf O Hf Hf Hf O O O O O O O Hf O O Hf O O Hf O Hf O O O Hf Hf O Hf O O O O O O O O Hf Hf O Mg O O O O Lu O Lu O Mg O Mg Lu O O Lu Mg O", "tags": "100111011010110110000010100110101110001000001010011100100010110000110111221221111112122221112211212222122111121212221111221121111111212112222121111111111111111111", "positions_angstrom": [[8.458, 1.503, 10.463], [8.244, 7.063, 5.359], [1.873, 1.411, 7.178], [3.531, 5.499, 11.145], [3.166, 5.735, 12.694], [2.404, 6.292, 10.342], [1.326, 9.439, 7.447], [7.796, 5.439, 13.482], [9.642, 2.485, 9.83], [7.905, 9.722, 8.654], [6.067, 1.136, 11.764], [9.821, 8.393, 6.637], [1.15, 9.611, 12.145], [3.587, 2.132, 14.354], [4.308, 3.884, 6.567], [0.727, 1.602, 13.554], [5.856, 3.625, 10.209], [9.495, 9.501, 8.984], [7.973, 9.884, 5.444], [5.726, 4.216, 5.844], [7.394, 2.097, 5.711], [3.8, 10.243, 7.672], [8.899, 6.649, 13.723], [7.485, 3.846, 7.76], [7.269, 5.808, 9.464], [7.238, 3.66, 6.148], [0.405, 1.994, 6.927], [0.286, 2.218, 10.932], [7.392, 5.136, 11.94], [1.698, 5.361, 7.914], [4.848, 6.215, 17.721], [2.68, 9.256, 8.295], [3.36, 3.917, 10.702], [2.548, 10.063, 11.418], [10.235, 8.292, 15.498], [7.784, 0.582, 7.773], [1.443, 4.853, 6.383], [3.001, 4.612, 5.873], [5.05, 5.972, 10.923], [8.394, 4.509, 5.369], [8.338, 4.94, 8.618], [3.43, 1.327, 7.568], [1.965, 6.646, 8.853], [0.536, 7.417, 8.91], [10.131, 6.847, 14.762], [4.382, 4.26, 8.171], [9.203, 4.064, 9.693], [0.031, 8.687, 8.04], [7.431, 8.528, 7.616], [2.471, 9.655, 9.854], [1.041, 4.146, 13.306], [5.478, 5.858, 19.204], [0.649, 3.451, 6.291], [0.347, 5.81, 5.58], [8.184, 10.003, 12.124], [4.195, 2.248, 6.48], [9.213, 5.822, 5.895], [9.158, 5.789, 7.522], [6.42, 5.114, 10.66], [9.852, 1.128, 6.047], [5.291, 5.25, 16.546], [2.646, 1.422, 15.443], [8.248, 0.815, 6.22], [3.086, 7.684, 8.234], [8.273, 8.459, 6.2], [10.147, 2.132, 8.323], [1.956, 5.373, 13.746], [4.395, 3.332, 9.523], [3.798, 1.894, 9.04], [7.324, 0.401, 11.132], [2.833, 5.236, 15.061], [2.968, 1.096, 11.693], [9.193, 0.57, 21.29], [5.27, 9.406, 21.991], [10.294, 5.599, 15.809], [3.996, 2.264, 23.188], [5.469, 5.727, 21.678], [6.407, 2.617, 16.331], [9.545, 7.471, 20.922], [2.423, 3.675, 19.544], [6.564, 8.982, 19.951], [1.44, 2.466, 15.969], [9.194, 9.614, 19.306], [2.889, 7.289, 22.934], [0.764, 0.272, 17.604], [1.101, 3.94, 21.495], [5.363, 2.194, 21.648], [7.823, 0.527, 22.826], [0.431, 5.936, 21.478], [8.468, 4.135, 14.18], [5.935, 0.336, 17.855], [7.478, 0.345, 19.131], [2.649, 3.942, 22.797], [3.45, 9.244, 23.383], [8.917, 3.253, 21.076], [7.313, 6.231, 20.674], [0.03, 2.138, 21.755], [9.919, 9.086, 17.452], [6.068, 7.675, 22.48], [6.918, 5.514, 23.175], [3.855, 3.847, 21.152], [6.383, 3.912, 21.271], [3.613, 1.871, 19.385], [8.783, 9.048, 22.788], [1.194, 7.884, 22.025], [9.938, 5.78, 17.878], [0.867, 4.085, 17.967], [2.422, 0.302, 18.895], [7.877, 3.854, 19.46], [8.044, 7.148, 22.349], [6.317, 2.378, 19.389], [9.192, 2.197, 23.308], [3.658, 9.284, 12.368], [1.518, 2.272, 23.36], [1.619, 5.698, 23.239], [1.173, 0.281, 21.82], [3.449, 9.204, 18.331], [7.056, 7.37, 19.0], [1.067, 2.042, 19.654], [1.978, 5.768, 20.038], [10.28, 9.377, 21.226], [3.922, 7.317, 21.276], [8.38, -0.13, 17.005], [7.504, 1.07, 15.6], [6.206, -0.416, 23.566], [4.999, 2.251, 17.8], [8.053, 4.814, 17.708], [8.765, 2.089, 18.805], [3.273, 6.526, 17.736], [2.386, 7.591, 19.189], [10.086, 2.884, 14.493], [3.488, 1.111, 16.904], [7.955, 3.84, 22.673], [3.597, 3.819, 17.934], [6.486, 0.465, 21.261], [9.662, 5.142, 19.718], [3.993, 7.974, 15.024], [6.716, 2.279, 23.156], [9.348, 5.573, 22.685], [3.872, 0.467, 21.312], [4.074, 5.555, 23.197], [0.008, 2.17, 17.751], [2.748, 0.663, 22.959], [5.888, 0.083, 14.963], [1.8, 2.574, 12.167], [9.258, 2.476, 16.269], [8.693, 1.414, 14.036], [1.414, 9.312, 19.823], [1.042, 6.765, 13.836], [4.651, 9.421, 16.448], [6.475, 5.695, 14.337], [9.99, 0.501, 12.244], [0.694, 7.439, 18.092], [2.293, 4.332, 16.594], [8.651, 7.437, 17.773], [4.654, 6.14, 14.849], [4.658, 0.634, 13.161], [5.686, 7.659, 17.492], [2.487, -0.152, 15.071], [2.318, 8.633, 13.941], [7.012, 4.481, 15.945], [6.92, 9.905, 9.885]]}, "run_times": ["melt and quench of 2 cells with the learned potential PET-MAD, 64 runs (162 atoms): 2,270 to 4,951 s each on 4 vCPUs (AMD EPYC, Intel Xeon).", "r²SCAN relaxation, 128 runs (162 atoms): 87 to 965 s each on 16 vCPUs (AMD EPYC, Intel Xeon).", "HSE06 single point, 4 runs (162 atoms): 624 to 1,263 s each on 16 vCPUs (AMD EPYC, Intel Xeon)."]}